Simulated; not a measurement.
{"formula": "La2IrIn", "space_group": "Cmcm", "property": "orbital make-up of the electronic states", "method": {"name": "r²SCAN, with Löwdin's projections of the states", "program": "our DFT code", "known_error": "In our tests on 61 crystals, our DFT code and VASP agreed within 0.05 eV on a centre and 1 point on a share nine times in ten, but another choice of orbitals often changes a share by 10 to 60% of itself, and typically moves a centre by 0.1 eV, or by 0.3 for an early metal's d and 0.7 for a metal's p."}, "notes": ["Our DFT code projects the states on free atoms' orbitals, made orthogonal by Löwdin's method, and our own script averages over energy, so counts and shares are approximate.", "A shell's centre is the mean energy of the middle 80% of its filled states, over all its element's atoms, and its marks are the means around their 10% and 90% points. Its count includes its share of the bonds, so a formally empty shell has one too.", "Energies are from the Fermi level, and states are counted down to −12 eV, or −17 for La 5d, In 5s and In 5p. A shell may have gaps between its marks, so its centre is a mean and needn't be a level. Weight in a distant band can pull a mark far out, and the centre too.", "Densities of states are of both spins, and are converged to about 5%, except beside narrow peaks and in dips. Those at the Fermi level are averaged over about 0.1 eV, so beside a steep edge they take in its tail.", "The rest of the states lies in shells that aren't named, such as most elements' outer s, or in no orbital, as between the atoms. Most metals' empty p shells aren't projected on, so their neighbours' counts and shares take in part of that weight.", "The d shell of La is wide enough to take in part of the neighbours' states, so its weight in the filled states and at the Fermi level can be too high.", "The f shell of La is empty in the free atom, so its count is mixed in from other states, and its weight in the filled states and at the Fermi level depends much on the projection.", "These states are calculated without spin–orbit coupling, which would split In 5p and Ir 5d."], "values": {"filled_shells": {"La 5d": {"electrons_per_atom": 2.1, "centre_eV": -2.18, "lower_mark_eV": -4.3, "upper_mark_eV": -0.3}, "La 4f": {"electrons_per_atom": 0.2, "centre_eV": -1.99, "lower_mark_eV": -3.2, "upper_mark_eV": -0.3}, "Ir 5d": {"electrons_per_atom": 8.0, "centre_eV": -2.66, "lower_mark_eV": -3.3, "upper_mark_eV": -1.9}, "In 5s": {"electrons_per_atom": 1.3, "centre_eV": -5.27, "lower_mark_eV": -6.4, "upper_mark_eV": -2.1}, "In 5p": {"electrons_per_atom": 2.0, "centre_eV": -1.61, "lower_mark_eV": -4.2, "upper_mark_eV": -0.2}}, "states_at_the_fermi_level_per_eV_per_atom": 0.6, "mean_states_per_eV_per_atom_in_ranges_from_the_fermi_level": {"−1.5 to 0 eV": 0.62, "−0.3 to 0 eV": 0.83, "0 to 0.3 eV": 0.56, "0 to 1.5 eV": 0.81}, "shares_at_the_fermi_level_percent": {"La 5d": 51, "In 5p": 25, "Ir 5d": 7, "La 4f": 6, "In 5s": 1, "the rest": 10}, "states_at_the_fermi_level_per_eV_per_atom_of_its_element": {"La 5d": 0.61, "La 4f": 0.066, "Ir 5d": 0.16, "In 5s": 0.026, "In 5p": 0.6}}, "structure": {"cell": {"a": 4.112, "b": 15.382, "c": 7.357}, "sites": [["La", "8f", 0, 0.1443, -0.0015], ["Ir", "4c", 0, 0.6867, 0.25], ["In", "4c", 0, 0.5021, 0.25]], "relaxed_in": "r²SCAN", "starting_structure": "a calculated one from the Alexandria database"}, "ground_state": {"method": "r²SCAN", "program": "our DFT code", "energy_above_hull_meV_per_atom": 3, "magnetic_order": "none"}, "notes_on_the_results": {"notes": ["Within 1.5 eV of the Fermi level the density of states, per eV and atom and averaged over about 0.1 eV, is highest (0.98) at +1.15 eV. Within 1.5 eV of the Fermi level it is lowest (0.24) at the lower end of that range."]}, "run_times": {"this_property": ["Our DFT code, r²SCAN single point with density of states (8 atoms, 405 k-points, 2,601-point k-mesh for the density of states): 38 s on 16 vCPUs (AMD EPYC)."]}}